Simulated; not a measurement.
{"formula": "Na2WO4", "space_group": "Fd-3m", "property": "refractive index and optical absorption", "method": {"name": "r²SCAN by independent particles, moved to HSE06's gap, without excitons, local fields, phonons or spin–orbit coupling", "program": "dft", "known_error": "In our tests on 54 crystals with direct gaps over 1.2 eV, it missed the refractive index measured below the gap by 3% on average, while Abbe numbers were about a quarter too high, and absorption near the edge was often only half the measured."}, "notes": ["The onsets share the error of HSE06's gap. In our tests on 35 oxides of early transition metals to which it gave over 4 eV, HSE06's gap was always wider than the measured one, mostly an edge of absorption, by 1.0 eV on average.", "The remaining notes are on the crystal's structure and ground state.", "In a wide-gap oxide of Ti, V, Nb, Ta, Mo or W, the gap in r²SCAN is typically 0 to 15% below the measured edge of absorption, by our tests."], "caution": "The crystal's structure or ground state is in some doubt; see the notes after the results.", "structure": {"origin_choice": 2, "cell": {"a": 9.089}, "sites": [["Na", "16c", 0, 0, 0], ["W", "8b", 0.375, 0.375, 0.375], ["O", "32e", 0.2617, 0.2617, 0.2617]], "relaxed_in": "r²SCAN", "starting_structure": "a measured one from the Crystallography Open Database"}, "values": {"refractive_index_at_long_wavelengths": 1.79, "electronic_permittivity": 3.22, "refractive_index_at_589_nm": 1.82, "abbe_number": 40, "onset_of_direct_absorption_at_1_per_μm_eV": 6.76, "onset_above_band_gap_eV": 0.0, "onset_of_direct_absorption_at_10_per_μm_eV": 6.76, "direct_absorption_at_589_nm_per_μm": 0, "efficiency_of_an_ideal_solar_cell_0.5_μm_thick_by_direct_absorption_percent": 0.0}, "measured": ["The measured refractive index is 1.679, for white light, by immersing grains in oils, on a powder (Swanson et al., NBS Monograph 25, Section 1, 1962).", "An index that is measured with visible or near-infrared light lies above its long-wavelength limit, and the more so the nearer the light is to the gap."], "ground_state": {"method": "r²SCAN", "program": "dft", "energy_above_hull_meV_per_atom": 0, "magnetic_order": "none"}, "notes_on_the_results": {"notes": ["Every transition is moved up by 1.01 eV, which makes the least direct gap 6.76 eV, as in HSE06. That is also its band gap.", "The transition across r²SCAN's least direct gap, at Γ, is allowed: its Kane energy 2|p|²/m is 1.82 eV, as a mean over polarisations. Several states lie at each end, and the Kane energy is summed over those at one end.", "Up to 14 eV, the mean ε₂, smoothed, has peaks of 9.3 at 7.2 eV, 5.3 at 8.3 eV, 7.9 at 10.3 eV and 6.1 at 10.8 eV.", "The remaining notes are on the crystal's structure and ground state.", "Learned potentials relaxed some other structures of this formula and put them higher, and DFT didn't calculate them, so one may still be lower."]}, "run_times": {"this_property": ["HSE06 single point with band energies (14 atoms, 3×3×3 k-mesh, bands at 4 k-points): 10 s on 16 vCPUs (AMD EPYC).", "r²SCAN single point with independent-particle optics, 2 runs (14 atoms, 5×5×5 k-mesh): 5 s (1 k-point for the optics, 39 empty bands) and 25 s (54 empty bands) on 4 vCPUs (AMD EPYC).", "Together these used 4.7 vCPU-minutes."]}}